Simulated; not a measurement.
{"formula": "Y6CTe2", "space_group": "P2_1/c", "property": "plasma frequency and Fermi velocity", "method": {"name": "r²SCAN+rVV10", "program": "The DFT code and BoltzTraP2 26.3.1", "known_error": "In our tests on 28 metals, its plasma frequencies missed the measured ones by 13% in the median and were mostly too high, most of all in the magnets Fe and FeSn, at 1.7 and 2.6 times the measured."}, "notes": ["BoltzTraP2 interpolated the bands from 923 irreducible k-points. The sums over the Fermi surface are at 300 K, without spin–orbit coupling. The plasma frequency is Drude's, unscreened. All electrons are taken to have one mean free path λ, which isn't calculated. Correlations that make electrons heavier are left out.", "These are the figures of the magnetic order that is given, and can change much with that order."], "caution": "The crystal's structure or ground state is in some doubt; see the notes after the results.", "structure": {"cell": {"a": 6.47, "b": 7.581, "c": 11.437, "beta": 121.69}, "sites": [["Y", "4e", 0.1215, 0.0221, 0.2459], ["Y", "4e", 0.1829, 0.7035, 0.0436], ["Y", "4e", 0.3657, 0.171, 0.0376], ["C", "2a", 0, 0, 0], ["Te", "4e", 0.3282, 0.1128, 0.7501]], "relaxed_in": "r²SCAN+rVV10", "starting_structure": "a calculated one from the Alexandria database"}, "values": {"plasma_frequency_eV": 1.4, "rms_fermi_velocity_1e5_m_per_s": 1.65, "resistivity_times_mean_free_path_1e-16_ohm_m2": 45.3, "lowest_plasma_frequency_eV": 1.32, "highest_plasma_frequency_eV": 1.48, "resistivity_times_mean_free_path_along_best_axis_1e-16_ohm_m2": 41.0, "resistivity_times_mean_free_path_along_worst_axis_1e-16_ohm_m2": 51.0, "spin_polarisation_of_current_percent": 12}, "ground_state": {"method": "r²SCAN+rVV10", "program": "dft", "energy_above_hull_meV_per_atom": 50, "magnetic_order": "ferromagnetic", "kind_of_order_is_decided_in_this_method": false}, "notes_on_the_results": {"notes": ["The plasma frequency is 1.48 eV along b, 1.39 at 9° from a and 1.32 at 9° from the normal to the ab plane, with a root mean square of 1.40.", "The resistivity times λ is 41.0 × 10⁻¹⁶ Ω m² along b, 44.9 at 9° from a and 51.0 at 9° from the normal to the ab plane, with a harmonic mean of 45.3.", "The mean plasma frequency is 1.05 eV for the majority spin and 0.93 eV for the minority spin, which add in squares. In these sums the two spins have 0.36 and 0.37 states per eV and atom, with root-mean-square velocities of 1.76 and 1.53 × 10⁵ m/s. With one relaxation time, the current's spin polarisation is 12%, in favour of the majority spin.", "The remaining notes are on the crystal's structure and ground state.", "The magnetic order is undecided, since the lowest states are too close to rank with confidence. DFT often gives a metal weak moments that the real one lacks, so this one's may not be real."]}, "run_times": {"this_property": ["r²SCAN+rVV10 single point with band energies, 8 runs (18 atoms, 200 k-points, spin-polarised): from 95 s (bands at 320 k-points) to 4.9 min (bands at 350 k-points) on 16 vCPUs, summing to 28 min.", "BoltzTraP2, band interpolation and Boltzmann transport, 4 runs (18 atoms): from 3 s (20 bands, 54 irreducible k-points) to 8 s (21 bands, 923 irreducible k-points) on 4 vCPUs (AMD EPYC), summing to 19 s.", "Together these used 7.5 vCPU-hours."]}}